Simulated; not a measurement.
{"formula": "AlSiP", "space_group": "P3m1", "property": "piezoelectric response", "method": {"name": "r²SCAN, from the Berry phases and stresses of strained cells, the Born charges and the vibrations at Γ, at 0 K", "program": "dft", "known_error": "In our tests of r²SCAN on three crystals like wurtzite, d₃₃ was 2 to 20% from the measured one, and a soft crystal's coefficients, or those whose electrons' and atoms' parts largely cancel, can be much further off."}, "notes": ["The coefficients are the independent ones of one domain, in Voigt's notation, with x along a and y in the plane of a and b. e is for a held strain, and d for a free crystal. Both change sign in the inverted crystal.", "The remaining notes are on the crystal's structure and ground state.", "The gap in r²SCAN is typically 20 to 30% too narrow, by our tests."], "caution": "Some of these results are doubtful; see the notes after them.", "structure": {"cell": {"a": 3.865, "c": 9.527}, "sites": [["Al", "1a", 0, 0, 0], ["Al", "1b", "1/3", "2/3", 0.3331], ["Si", "1a", 0, 0, 0.7401], ["Si", "1c", "2/3", "1/3", 0.6586], ["P", "1b", "1/3", "2/3", 0.0863], ["P", "1c", "2/3", "1/3", 0.4181]], "relaxed_in": "r²SCAN", "starting_structure": "a calculated one from the Alexandria database"}, "values": {"largest_longitudinal_e_C_per_m2": 0.04, "largest_longitudinal_d_pC_per_N": 0.3, "largest_shear_d_pC_per_N": 0.4, "size_of_hydrostatic_d_pC_per_N": 0.0, "largest_longitudinal_g_mV_m_per_N": 2.9, "largest_thickness_coupling_k2_percent": 0.0, "largest_shear_thickness_coupling_k2_percent": 0.0, "largest_clamped_film_e31f_C_per_m2": 0.03, "largest_harvesting_figure_GPa": 0.01, "e_C_per_m2": {"e15": 0.0, "e22": -0.01, "e31": -0.02, "e33": 0.04}, "d_pC_per_N": {"d15": 0.1, "d22": -0.1, "d31": -0.1, "d33": 0.3}, "elastic_constants_GPa": {"C11": 175, "C12": 53.4, "C13": 43.3, "C33": 189, "C44": 48.7, "C14": -13.7}}, "ground_state": {"method": "r²SCAN", "program": "dft", "energy_above_hull_meV_per_atom": 58, "magnetic_order": "none"}, "notes_on_the_results": {"notes": ["The longitudinal e is largest in size along c, at +0.04 C/m². Of that, +0.69 comes from the electrons with the atoms held, and −0.65 from the atoms' shifts, to which the vibration at 475 cm⁻¹ (69% Si and 22% P, by kinetic energy) gives −0.39.", "A plate's most nearly longitudinal thickness vibration has a coupling k² of under 0.1%, however the plate is cut. A shear thickness vibration's k² is under 0.1% in any cut.", "In a film that its substrate holds in the plane, the transverse coefficient e₃₁,f, which is the charge on its faces for a stretch in the plane, is up to 0.03 C/m² in size, with the film's normal along c. The harvesting figure e₃₁,f²/ε is under 0.1 GPa.", "In size, the largest longitudinal d is 0.3 pC/N, along c. The largest voltage coefficient g of a plate with electrodes on its faces, which is d over the free crystal's permittivity, both along its normal, is 2.9 mV m/N, along c. The largest shear coefficient of any cut is 0.4 pC/N in size, with the field along (x, y, z) = (0.00, 0.66, 0.75), and the shear in a plane that contains the field. The hydrostatic coefficient, which is the polarisation that an equal pressure on all sides gives, is 0.0 pC/N in size. For a field along the polar axis, in whichever sense gives the larger result, the least of the three principal strain coefficients is −0.1 pC/N. That is no further from zero than its error of 0.8 pC/N, so its sign isn't settled.", "No total e here reaches 0.1 C/m², and two programs' values can differ by 0.02 C/m², so e and the figures that follow from it are rough."]}, "run_times": {"this_property": ["r²SCAN DFPT Γ-point phonons, permittivity and Born charges with their ground state (6 atoms, 144 k-points, 576-point k-mesh for the density and further k-points of its own for the field's response): 17 s on 16 vCPUs (AMD EPYC).", "r²SCAN single point with Berry-phase polarisation, 5 runs (6 atoms, 147 k-points): 7 to 12 s each on 4 vCPUs (AMD EPYC), summing to 52 s.", "Together these used 8.0 vCPU-minutes."]}}